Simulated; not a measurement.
{"formula": "SrYF5", "space_group": "C2/c", "property": "phonon spectrum", "method": {"name": "harmonic phonons by finite displacements in r²SCAN", "program": "Our DFT code for the forces and phonopy 4.13 for the interpolation, with our own scripts for the force constants and sums", "known_error": "In our tests of r²SCAN, 11 of 136 crystals with a measured structure had an imaginary mode, and in 7 crystals whose lowest mode was at 20i to 73i cm⁻¹, VASP's lay within 9 cm⁻¹ of it."}, "notes": ["The force constants are from frozen waves at 6 distinct wavevectors, on a superlattice that is at least 8 Å across.", "The LO–TO splitting is from Born charges and ε∞ found by perturbation theory in our DFT code with r²SCAN.", "The optical frequencies at Γ are without the shift of the longitudinal modes.", "The zone's boundary is listed only where a wave doubles the cell.", "The dispersion's lines are in the reciprocal axes of the conventional cell, and run from Γ up to the wave that doubles the primitive cell. A point with * is interpolated, which is least sure for the lowest branches, and can make a real mode imaginary. At ζ = 0 the longitudinal modes have their shift for that direction. On a superlattice under 10 Å across, a low mode with * can be off by half or more, as one was in our test of HfVGe.", "A negative frequency is an imaginary one.", "Wavevectors q are in the reciprocal axes of the conventional cell. After ≡ comes the shortest equivalent one.", "The remaining notes are on the crystal's structure and ground state.", "The gap of a halide in r²SCAN is typically 25 to 35% too narrow, by our tests."], "caution": "Some of these results are doubtful; see the notes after them.", "values": {"has_imaginary_modes": true, "most_imaginary_frequency_cm-1": -18, "most_imaginary_at": "q = (1, 0, 0) ≡ (0, 1, 0)", "highest_frequency_cm-1": 512, "optical_frequencies_at_gamma_cm-1": [38, 71, 111, 128, 131, 133, 140, 140, 155, 158, 170, 183, 209, 211, 212, 216, 222, 247, 253, 258, 262, 266, 267, 287, 293, 302, 312, 312, 323, 345, 354, 357, 365, 370, 383, 395, 399, 418, 466], "highest_longitudinal_frequency_at_gamma_cm-1": 512, "frequencies_at_zone_boundary_cm-1": {"q = (1, 0, 0) ≡ (0, 1, 0)": [-18, 38, 55, 65, 94, 105, 118, 120, 129, 131, 148, 150, 161, 175, 192, 196, 216, 221, 224, 228, 243, 256, 256, 261, 272, 285, 286, 289, 313, 313, 323, 336, 341, 357, 360, 363, 387, 392, 410, 413, 430, 511], "q = (1/2, 1/2, 0)": [60, 65, 93, 96, 107, 114, 122, 136, 137, 150, 164, 176, 177, 185, 191, 196, 207, 212, 221, 232, 234, 241, 248, 252, 266, 287, 289, 304, 305, 307, 315, 331, 333, 358, 366, 366, 372, 396, 407, 408, 460, 479], "q = (1, 0, 1/2) ≡ (0, 1, 1/2)": [77, 77, 89, 89, 97, 97, 108, 108, 143, 143, 155, 155, 166, 166, 195, 195, 214, 214, 228, 228, 253, 253, 255, 255, 276, 276, 288, 288, 311, 311, 331, 331, 347, 347, 363, 363, 383, 383, 427, 427, 450, 450], "q = (1/2, 1/2, 1/2)": [79, 81, 92, 97, 100, 114, 123, 128, 138, 152, 164, 166, 173, 182, 190, 191, 199, 203, 224, 231, 246, 256, 263, 271, 279, 282, 292, 302, 304, 317, 318, 330, 345, 350, 363, 366, 372, 374, 396, 402, 470, 470], "q = (0, 0, 1/2)": [79, 79, 89, 89, 97, 97, 111, 111, 123, 123, 155, 155, 169, 169, 195, 195, 213, 213, 228, 228, 244, 244, 261, 261, 288, 288, 296, 296, 305, 305, 333, 333, 342, 342, 374, 374, 385, 385, 413, 413, 452, 452]}, "dispersion_cm-1": {"(ζ, 0, 0)": {"ζ = 0": [0, 0, 0, 40, 71, 111, 128, 133, 137, 141, 142, 155, 158, 179, 183, 209, 212, 216, 222, 226, 253, 255, 258, 262, 266, 276, 287, 302, 312, 312, 323, 331, 345, 357, 365, 370, 371, 395, 399, 418, 466, 480], "ζ = 1/2*": [60, 65, 90, 105, 108, 109, 121, 127, 147, 148, 165, 174, 180, 185, 187, 195, 206, 217, 223, 228, 237, 242, 248, 250, 268, 284, 298, 299, 302, 305, 316, 329, 339, 356, 366, 367, 374, 395, 406, 410, 460, 479], "ζ = 1": [-18, 38, 55, 65, 94, 105, 118, 120, 129, 131, 148, 150, 161, 175, 192, 196, 216, 221, 224, 228, 243, 256, 256, 261, 272, 285, 286, 289, 313, 313, 323, 336, 341, 357, 360, 363, 387, 392, 410, 413, 430, 511]}, "(0, ζ, 0)": {"ζ = 0": [0, 0, 0, 38, 71, 111, 128, 131, 133, 140, 141, 158, 170, 172, 183, 209, 211, 212, 219, 234, 247, 253, 262, 266, 267, 271, 287, 293, 312, 312, 322, 345, 354, 357, 357, 365, 383, 395, 399, 418, 425, 512], "ζ = 1/2*": [3, 30, 36, 59, 74, 100, 124, 130, 136, 138, 144, 156, 159, 180, 180, 205, 213, 217, 220, 232, 247, 253, 259, 261, 271, 276, 288, 292, 312, 315, 320, 340, 348, 357, 358, 364, 385, 393, 405, 416, 428, 512], "ζ = 1": [-18, 38, 55, 65, 94, 105, 118, 120, 129, 131, 148, 150, 161, 175, 192, 196, 216, 221, 224, 228, 243, 256, 256, 261, 272, 285, 286, 289, 313, 313, 323, 336, 341, 357, 360, 363, 387, 392, 410, 413, 430, 511]}, "(0, 0, ζ)": {"ζ = 0": [0, 0, 0, 71, 73, 111, 128, 133, 139, 141, 141, 155, 158, 171, 183, 209, 212, 216, 222, 237, 252, 253, 258, 262, 266, 277, 287, 302, 312, 312, 323, 334, 345, 357, 365, 370, 380, 395, 399, 418, 460, 466], "ζ = 1/4*": [40, 49, 68, 85, 87, 108, 120, 120, 128, 131, 149, 157, 168, 169, 182, 205, 214, 218, 230, 235, 239, 249, 260, 261, 271, 284, 290, 301, 309, 311, 318, 336, 345, 351, 368, 381, 384, 391, 398, 415, 458, 459], "ζ = 1/2": [79, 79, 89, 89, 97, 97, 111, 111, 123, 123, 155, 155, 169, 169, 195, 195, 213, 213, 228, 228, 244, 244, 261, 261, 288, 288, 296, 296, 305, 305, 333, 333, 342, 342, 374, 374, 385, 385, 413, 413, 452, 452]}}, "density_of_states": {"bin_width_cm-1": 40, "percent_of_modes": [1, 5, 9, 12, 11, 10, 12, 13, 9, 10, 4, 4, 0], "percent_imaginary": "<0.1"}, "mean_frequency_cm-1": null, "zero_point_energy_meV_per_atom": null, "vibrational_entropy_J_per_K_mol_atoms": null, "isochoric_heat_capacity_J_per_K_mol_atoms": null}, "structure": {"cell": {"a": 4.289, "b": 15.66, "c": 5.673, "beta": 93.2}, "sites": [["Sr", "4e", 0, 0.1766, 0.25], ["Y", "4e", 0, 0.4239, 0.25], ["F", "4e", 0, 0.8757, 0.25], ["F", "8f", 0.0081, 0.3106, 0.0007], ["F", "8f", 0.2354, 0.4617, 0.6028]], "relaxed_in": "r²SCAN", "starting_structure": "a calculated one, made by putting other elements into a structure from the Materials Project or the Crystallography Open Database and relaxing it with the learned potential PET-OMat"}, "ground_state": {"method": "r²SCAN", "program": "our DFT code", "energy_above_hull_meV_per_atom": 16, "magnetic_order": "none"}, "notes_on_the_results": {"notes": ["There are imaginary modes at 1 of the 6 wavevectors that were calculated. The lowest calculated mode is 18i cm⁻¹ at the zone-boundary point q = (1, 0, 0) ≡ (0, 1, 0). It has 54% of its kinetic energy on Sr, 35% on F and 10% on Y. So the crystal would probably distort at 0 K, unless zero-point motion prevents it. Heat can make such a structure stable, which harmonic phonons can't show.", "The sums over the modes don't count as values, since they need every mode to be real. With every imaginary mode taken as a real one of the same size, the sums over the zone give a mean frequency of 246 cm⁻¹, a zero-point energy of 45.7 meV per atom, and at 298 K an entropy of 25.5 and a heat capacity of 21.9 J/(K·mol of atoms)."]}, "run_times": {"this_property": ["Our DFT code, r²SCAN single point, 101 runs: from 11 s (14 atoms, 48 k-points) to 33 s (28 atoms, 24 k-points) on 4 vCPUs, summing to 37 min.", "Our DFT code, r²SCAN DFPT permittivity and Born charges with their ground state (14 atoms, 48 k-points, further k-points of its own for the field's response): 10 s on 16 vCPUs (AMD EPYC).", "phonopy, phonon spectrum and thermal properties from given force constants (14 atoms): 7 s on 4 vCPUs (AMD EPYC).", "phonopy, phonon density of states from given force constants (14 atoms): 4 s on 4 vCPUs (AMD EPYC).", "phonopy, phonon dispersion from given force constants (14 atoms): 2 s on 4 vCPUs (AMD EPYC).", "Together these used 2.5 vCPU-hours."]}}